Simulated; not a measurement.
{"formula": "Mg3Cu2Zn2P4", "space_group": "P-3m1", "property": "Seebeck coefficient against doping and temperature", "of": {"carriers": "holes"}, "method": {"name": "Boltzmann equation at a constant relaxation time, on r²SCAN's bands with spin–orbit coupling", "program": "The DFT code and BoltzTraP2 26.3.1", "known_error": "In our tests on six undoped semimetals at 300 K, it had the wrong sign in four, and missed the measured coefficients by 9 to 177 μV/K. In later tests with the DFT code on ScAs and WSi₂, whose bands overlap by over 1 eV, it had the right signs, and missed their small coefficients by up to 7 μV/K. Our only test on a doped crystal whose bands overlap by over 0.1 eV in r²SCAN was Cu₃SbSe₄, which is really a semiconductor, and there it missed measured coefficients by up to 340 μV/K. Our checks add no k-points between the lines that a note describes, so a value can occasionally be off by several times what they show, above all where many bands cross near an edge, as in a supercell."}, "notes": ["Each mass is that of one parabolic band with as many holes and the same conductivity or Seebeck coefficient. Those are of the holes alone, and count the undoped crystal's own among them.", "While one sign of carrier conducts, the coefficient depends on how the relaxation time changes with energy, and not on its length. The second set of values has scattering in proportion to the density of states, which in doped crystals missed measurements by more, nearly always falling short, and sometimes had the wrong sign. Among undoped semimetals it had the measured sign in CoSi, NbP, NbAs, TaAs and ScAs, but on r²SCAN's bands not in Fe₂VAl.", "Doping only moves the Fermi level in the static crystal's bands, which is crude at 10²¹ per cm³. Phonon drag and polarons are left out, and whether the crystal can be so doped or so heated isn't calculated."], "caution": "Some of these results are doubtful; see the notes after them.", "values": {"net_doping_per_cm3": [1e+18, 1e+19, 1e+20, 1e+21], "seebeck_coefficient_microvolt_per_K": {"300 K": [-7, -5, 15, 20], "600 K": [-13, -10, 18, 39], "900 K": [-14, -11, 16, 56]}, "seebeck_coefficient_with_scattering_by_density_of_states_microvolt_per_K": {"300 K": [28, 32, 62, 15], "600 K": [35, 38, 55, 25], "900 K": [32, 34, 45, 32]}, "seebeck_coefficient_by_axis_microvolt_per_K": {"a": {"300 K": [17, 18, 30, 20], "600 K": [23, 25, 44, 39], "900 K": [28, 30, 50, 56]}, "c": {"300 K": [-132, -136, -187, 25], "600 K": [-184, -187, -224, 49], "900 K": [-203, -206, -232, 5]}}, "conductivity_over_relaxation_time_1e18_per_ohm_m_s": {"300 K": [14, 14, 14, 66], "600 K": [18, 18, 18, 65], "900 K": [22, 22, 22, 64]}, "conductivity_over_relaxation_time_by_axis_1e18_per_ohm_m_s": {"a": {"300 K": [18, 18, 20, 98], "600 K": [22, 22, 24, 97], "900 K": [27, 27, 30, 96]}, "c": {"300 K": [6.7, 6.4, 3.0, 0.69], "600 K": [9.1, 8.7, 5.3, 0.71], "900 K": [12, 12, 8.2, 0.82]}}, "undoped_seebeck_coefficient_microvolt_per_K": {"300 K": -7, "600 K": -13, "900 K": -14}, "undoped_seebeck_coefficient_with_scattering_by_density_of_states_microvolt_per_K": {"300 K": 27, "600 K": 35, "900 K": 32}, "undoped_seebeck_coefficient_by_axis_microvolt_per_K": {"a": {"300 K": 16, "600 K": 23, "900 K": 27}, "c": {"300 K": -132, "600 K": -183, "900 K": -203}}, "undoped_conductivity_over_relaxation_time_1e18_per_ohm_m_s": {"300 K": 14, "600 K": 18, "900 K": 22}, "undoped_conductivity_over_relaxation_time_by_axis_1e18_per_ohm_m_s": {"a": {"300 K": 18, "600 K": 22, "900 K": 27}, "c": {"300 K": 6.8, "600 K": 9.1, "900 K": 12}}, "undoped_carriers_of_each_sign_per_cm3": {"300 K": 9.4e+19, "600 K": 1.2e+20, "900 K": 1.6e+20}, "fermi_level_below_the_valence_band_top_eV": {"300 K": [0.1, 0.1, 0.13, 0.53], "600 K": [0.1, 0.11, 0.14, 0.52], "900 K": [0.11, 0.12, 0.15, 0.52]}, "conductivity_mass_in_electron_masses": {"300 K": [0.35, 0.35, 0.35, 0.43], "600 K": [0.36, 0.36, 0.37, 0.43], "900 K": [0.38, 0.38, 0.38, 0.44]}, "seebeck_mass_in_electron_masses": {"300 K": [0.7, 0.69, 0.63, 0.66], "600 K": [0.61, 0.61, 0.58, 0.66], "900 K": [0.59, 0.59, 0.59, 0.64]}, "highest_power_factor_over_relaxation_time_1e10_W_per_m_K2_s": {"300 K": 3.8, "600 K": 12, "900 K": 22}, "doping_at_that_power_factor_per_cm3": {"300 K": 7e+20, "600 K": 7e+20, "900 K": 8e+20}, "seebeck_coefficient_at_that_power_factor_microvolt_per_K": {"300 K": 29, "600 K": 51, "900 K": 65}, "overlap_of_these_bands_eV": 0.15}, "structure": {"cell": {"a": 3.911, "c": 13.509}, "sites": [["Mg", "1a", 0, 0, 0], ["Mg", "2c", 0, 0, 0.2588], ["Cu", "2d", "1/3", "2/3", 0.1335], ["Zn", "2d", "1/3", "2/3", 0.5643], ["P", "2d", "1/3", "2/3", 0.3769], ["P", "2d", "1/3", "2/3", 0.8705]], "relaxed_in": "r²SCAN", "starting_structure": "a calculated one from the Open Quantum Materials Database"}, "ground_state": {"method": "r²SCAN", "program": "dft", "energy_above_hull_meV_per_atom": 27, "magnetic_order": "none"}, "notes_on_the_results": {"notes": ["The undoped crystal's own electrons and holes change the coefficient by 10 μV/K or more up to 10²⁰ per cm³ at 300 K, up to 10²⁰ at 600 K and up to 10²⁰ at 900 K, and the second set's often at heavier doping and lower temperature too. Those values, of which some even have their sign reversed, hang on the overlap, and on giving electrons and holes the same relaxation time. r²SCAN can close a real gap. HSE06 gives these bands a gap of 0.13 eV.", "The bands have an overlap of 0.15 eV, against an overlap of 0.14 eV without spin–orbit coupling. A narrow gap or an overlap can change much with the method, and these results with it.", "The sums count the calculated bands' states within 1.2 eV of the band edges, with BoltzTraP2's limit on the Fermi function's argument (fd._FD_XMAX) set to 60. For the second set, our script finds the mean squared velocity at each energy in bins of 0.005 meV, on up to eight randomly shifted k-meshes.", "BoltzTraP2 interpolated the bands from 1,953 k-points that symmetry leaves distinct, and misses further points near the edges by about 1 meV. The crystal's lattice planes lie up to 13.5 Å apart, so each k-point near a band edge was put on a line of 16 across the zone, at right angles to those planes. As a check, the sums were repeated with lines of half as many, and with a Fourier series that is smoother from one line to the next, and on a coarser mesh of the interpolated bands, each time with other random shifts. That changes the given tables of Seebeck coefficients and conductivities by 1% or less, with a coefficient's size taken as at least 86 μV/K and at most 500.", "If the real crystal has a gap, even HSE06 may leave it too narrow or closed, since the structure was relaxed without one, which can move the bonds that set it.", "The undoped values hang on the overlap, and the coefficient above all on the assumption that electrons and holes have the same relaxation time. At 300, 600 and 900 K the two sets disagree even in its sign, so the bands alone don't settle it.", "The values without an axis are for grains of all orientations side by side. It can conduct under 5% as well along c as it does at best, so the coefficient there is of little use, and a few carriers of the other sign can set it.", "The highest power factor is sought among the dopings of 10¹⁷ to 10²¹ per cm³ that give the coefficient the carriers' own sign, and leave the Fermi level within 0.5 eV of the overlap. At 300, 600 and 900 K its coefficient is under 100 μV/K in size, so the carriers' own conduction of heat would leave a poor thermoelectric.", "The remaining notes are on the crystal's structure and ground state.", "The ground state's bands, in r²SCAN, touch or overlap only slightly, and that functional can close a real gap."]}, "run_times": {"this_property": ["r²SCAN+SOC single point with band energies, 4 runs (11 atoms, 324 k-points): from 24 s (bands at 228 k-points) to 62 s (bands at 126 k-points) on 16 vCPUs, summing to 2.3 min.", "r²SCAN+SOC single point with band energies, 7 runs (11 atoms, 324 k-points): from 73 s to 2.2 min (both of those: bands at 219 k-points) on 16 vCPUs (Intel Xeon), summing to 11 min.", "BoltzTraP2, band interpolation and Boltzmann transport, 4 runs (11 atoms, 10 bands): from 51 s (993 irreducible k-points) to 96 s (1,953 irreducible k-points) on 4 vCPUs (AMD EPYC), summing to 5.0 min.", "Together these used 4.0 vCPU-hours."]}}